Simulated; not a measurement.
{"formula": "Sr2LuNbO6", "space_group": "P2_1/c", "property": "Seebeck coefficient against doping and temperature", "of": {"carriers": "holes"}, "method": {"name": "Boltzmann equation at a constant relaxation time, on HSE06's bands with spin–orbit coupling, as our own script fitted them to its levels and r²SCAN's", "program": "The DFT code and BoltzTraP2 26.3.1", "known_error": "In our only tests with gaps over 1 eV in r²SCAN, on three oxides and TiCoSb, whose gaps reach 2.2 eV, it fell short of all 14 measured coefficients, typically by a third."}, "notes": ["BoltzTraP2 interpolated the bands from 203 k-points that symmetry leaves distinct, and misses further points near the edges by about 2 meV.", "Each mass is that of one parabolic band with as many holes and the same conductivity or Seebeck coefficient.", "The values without an axis are for grains of all orientations side by side. In so low a symmetry the axes are the conductivity's principal ones, which are found anew at each doping and temperature.", "While one sign of carrier conducts, the coefficient depends on how the relaxation time changes with energy, and not on its length. The second set of values has scattering in proportion to the density of states, which in doped crystals missed measurements by more, nearly always falling short, and sometimes had the wrong sign.", "Doping only moves the Fermi level in the static crystal's bands, which is crude at 10²¹ per cm³. Phonon drag and polarons are left out, and whether the crystal can be so doped or so heated isn't calculated.", "The remaining notes are on the crystal's structure and ground state.", "In a wide-gap oxide of Ti, V, Nb, Ta, Mo or W, the gap in r²SCAN is typically 0 to 15% below the measured edge of absorption, by our tests."], "caution": "Some of these results are doubtful; see the notes after them.", "structure": {"cell": {"a": 5.774, "b": 5.826, "c": 10.004, "beta": 125.1}, "sites": [["Sr", "4e", 0.2569, 0.0327, 0.7498], ["Lu", "2a", 0, 0, 0], ["Nb", "2d", 0.5, 0, 0.5], ["O", "4e", 0.1878, 0.0193, 0.2625], ["O", "4e", 0.2648, 0.7023, 0.0383], ["O", "4e", 0.3402, 0.2255, 0.0407]], "relaxed_in": "r²SCAN", "starting_structure": "a calculated one from the Materials Project"}, "values": {"net_doping_per_cm3": [1e+18, 1e+19, 1e+20, 1e+21], "seebeck_coefficient_microvolt_per_K": {"300 K": [782, 584, 387, 200], "600 K": [861, 663, 465, 268], "900 K": [897, 698, 500, 302]}, "seebeck_coefficient_with_scattering_by_density_of_states_microvolt_per_K": {"300 K": [636, 439, 248, 104], "600 K": [791, 593, 396, 213], "900 K": [860, 661, 464, 271]}, "seebeck_coefficient_by_axis_microvolt_per_K": {"best conducting": {"300 K": [768, 569, 372, 184], "600 K": [847, 649, 451, 255], "900 K": [882, 684, 486, 288]}, "second": {"300 K": [782, 584, 388, 204], "600 K": [874, 676, 478, 282], "900 K": [913, 715, 516, 319]}, "third": {"300 K": [807, 609, 412, 220], "600 K": [868, 669, 471, 272], "900 K": [898, 700, 501, 302]}}, "conductivity_over_relaxation_time_1e18_per_ohm_m_s": {"300 K": [0.0054, 0.054, 0.54, 4.8], "600 K": [0.0036, 0.036, 0.36, 3.4], "900 K": [0.0029, 0.029, 0.29, 2.8]}, "conductivity_over_relaxation_time_by_axis_1e18_per_ohm_m_s": {"best conducting": {"300 K": [0.0075, 0.075, 0.74, 6.4], "600 K": [0.0044, 0.044, 0.44, 4.1], "900 K": [0.0033, 0.033, 0.33, 3.2]}, "second": {"300 K": [0.0047, 0.047, 0.47, 4.2], "600 K": [0.0033, 0.033, 0.33, 3.2], "900 K": [0.0029, 0.029, 0.29, 2.8]}, "third": {"300 K": [0.0041, 0.041, 0.41, 3.9], "600 K": [0.0031, 0.031, 0.31, 3.0], "900 K": [0.0025, 0.025, 0.25, 2.4]}}, "fermi_level_below_the_valence_band_top_eV": {"300 K": [-0.16, -0.1, -0.04, 0.03], "600 K": [-0.4, -0.28, -0.16, -0.03], "900 K": [-0.65, -0.47, -0.29, -0.11]}, "conductivity_mass_in_electron_masses": {"300 K": [5.2, 5.2, 5.3, 5.8], "600 K": [7.8, 7.8, 7.8, 8.2], "900 K": [9.8, 9.8, 9.8, 10]}, "seebeck_mass_in_electron_masses": {"300 K": [9.3, 9.3, 9.4, 9.6], "600 K": [8.6, 8.6, 8.6, 8.5], "900 K": [7.6, 7.6, 7.6, 7.5]}, "highest_power_factor_over_relaxation_time_1e10_W_per_m_K2_s": {"300 K": 19, "600 K": 25, "900 K": 26}, "doping_at_that_power_factor_per_cm3": {"300 K": 1e+21, "600 K": 1e+21, "900 K": 1e+21}, "seebeck_coefficient_at_that_power_factor_microvolt_per_K": {"300 K": 200, "600 K": 268, "900 K": 302}, "gap_of_these_bands_eV": 4.83}, "ground_state": {"method": "r²SCAN", "program": "dft", "energy_above_hull_meV_per_atom": 0, "magnetic_order": "none"}, "notes_on_the_results": {"notes": ["The holes are so heavy that they may hop rather than move in bands, which the calculation assumes.", "The bands are r²SCAN's, corrected by a fit to HSE06's own levels at 62 k-points. Near the edges the fit misses a point that is left out of it by about 30 meV, on average.", "The bands have a gap of 4.83 eV, against a gap of 3.44 eV in r²SCAN with spin–orbit coupling.", "Within 0.3 eV of their top, the valence bands have maxima at Γ (one valley), at Γ (one valley, 0.05 eV lower), at a point near k = (0.49, 0.5, −0.32) (2 valleys, 0.05 eV lower), at Γ (one valley, 0.09 eV lower) and further off at other points. Here k is in the reciprocal axes of the conventional cell. Near the valence band's top the fit misses one of HSE06's own levels by 155 meV, so a valley there may be only the fit's, and the holes' masses and coefficients may be well off. Valleys with a barrier of under 15 meV between them count as one.", "The highest power factor is sought among the dopings of 10¹⁷ to 10²¹ per cm³ that give the coefficient the carriers' own sign, and leave the Fermi level within 0.5 eV of the gap. At 300, 600 and 900 K it is still rising at one of those limits.", "The remaining notes are on the crystal's structure and ground state.", "Learned potentials relaxed some other structures of this formula and put them higher, and DFT didn't calculate them, so one may still be lower."]}, "run_times": {"this_property": ["r²SCAN+SOC single point with band energies, 6 runs (20 atoms, 36 k-points): from 14 s (bands at 8 k-points) to 96 s (bands at 61 k-points) on 16 vCPUs, summing to 4.3 min.", "Gaussian-process model of a hybrid's correction to the bands, 5 runs: 1 to 3 s each on 4 vCPUs (AMD EPYC), summing to 10 s.", "HSE06+SOC single point with band energies, 8 runs (20 atoms, 18 k-points, light settings): from 1.9 min to 2.7 min (both of those: bands at 6 k-points) on 32 vCPUs (Intel Xeon), summing to 17 min.", "BoltzTraP2, band interpolation and Boltzmann transport (20 atoms, 26 bands, 203 irreducible k-points): 6 s on 4 vCPUs (AMD EPYC).", "BoltzTraP2, band interpolation and search for valleys (20 atoms, 26 bands, 203 irreducible k-points): 2 s on 4 vCPUs (AMD EPYC).", "Together these used 10 vCPU-hours."]}}